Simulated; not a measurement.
{"formula": "PdAu2Sn2", "space_group": "C2/c", "property": "Mössbauer parameters", "of": {"nucleus": "197Au"}, "method": {"name": "r²SCAN", "program": "dft", "known_error": "Those of linear gold(I) were 11 to 38% too small, and those of square-planar gold(III) up to 1.9 mm/s off, most of all where the measured one is near zero."}, "notes": ["Spin–orbit coupling is left out, which can move the gradients at and beside Au and Sn. In our tests it moved some heavy elements' by next to nothing, and Bi's in Bi₂Se₃ by over half."], "values": {"sites": {"Au": {"isomer_shift_mm_per_s": null, "quadrupole_splitting_mm_per_s": 1.09, "Vzz_1e21_V_per_m2": 10.1, "asymmetry": 0.36, "Vzz_axis": "at 57° to its shortest bond (to Sn)"}}}, "structure": {"cell": {"a": 8.973, "b": 6.729, "c": 7.067, "beta": 110.84}, "sites": [["Pd", "4e", 0, 0.2247, 0.25], ["Au", "8f", 0.1117, 0.3821, 0.9495], ["Sn", "8f", 0.1609, 0.0976, 0.6521]], "relaxed_in": "r²SCAN", "starting_structure": "a calculated one from the Alexandria database"}, "ground_state": {"method": "r²SCAN", "program": "dft", "energy_above_hull_meV_per_atom": 89, "magnetic_order": "none"}, "notes_on_the_results": {"notes": ["The parameters are for atoms at rest. Velocities are for the γ ray of 77.3 keV. The splitting has the sign of eQVzz, for the ground level's tabulated quadrupole moment Q of +547 mb (Stone, IAEA, INDC(NDS)-0833, 2021).", "At Au the isomer shift comes out as +1.97 mm/s.", "By Löwdin's projections in the DFT code, Au's d orbitals hold 9.68 electrons, and dxy + dx²−y² − (dxz + dyz)/2 − dz² is 0.00, with z along the axis of Vzz. These counts move charge from anions to cations, so they compare only between sites with like neighbours, and to about 0.03 electron. A positive imbalance makes Vzz more positive, but uneven p orbitals, which aren't counted, often outweigh it.", "The isomer shift is against a source in Pt, from the density at the nucleus by a straight line that is fitted to the measured shifts of 12 sites. It misses those by nearly a fifth of their range, so the shift isn't given as a value."]}, "run_times": {"this_property": ["r²SCAN single point with electric field gradients (10 atoms, 1,920 k-points): 63 s on 16 vCPUs (Intel Xeon).", "r²SCAN single point with electric field gradients on a coarser k-mesh as a check (10 atoms, 980 k-points): 77 s on 16 vCPUs (Intel Xeon).", "r²SCAN single point (10 atoms, 432 k-points): 13 s on 16 vCPUs (AMD EPYC).", "Together these used 41 vCPU-minutes."]}}